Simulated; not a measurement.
{"material": "amorphous Ti₆₄N₃₆", "family": "amorphous metals", "design": {"base": "Ti", "second": "N", "second_percent": 36, "third": null, "third_percent": 0, "fourth": null, "fourth_percent": 0}, "nominal_atomic_percent": {"N": 36.0, "Ti": 64.0}, "method": "One cell of this glass, which learned potentials quenched from the melt and DFT then relaxed. One cell's values scatter about the glass's. Where there is nitrogen, springs keep its atoms from pairing while a cell is hot, so a real melt might lose that nitrogen as gas. So fast a quench leaves more disorder than a real glass has, and the composition may really crystallise or unmix. VASP then calculated the cells in r²SCAN at one k-point, without spin. A cell counts as relaxed if no force is over 0.15 eV/Å. For the moduli, our DFT code relaxed the atoms of this cell further, to a tolerance of 0.01 eV/Å, in r²SCAN at one k-point, at VASP's volume and with spin treated as in VASP. No atom moved by more than 0.02 Å. Our DFT code then relaxed the atoms again under each of six strains, at ±1%. A cell gives no moduli if an atom then moves by over 0.15 Å. One k-point is coarse for a metal, so a finer mesh could move the moduli either way. The moduli are Voigt's averages, an upper bound. Neighbours are counted within the mean of their solid-angle shells (but within 0.4 Å of the sum of their covalent radii for a pair with N), and their means are over the atoms. The mean bond length averages each kind of bond's median. The formation energy is from the elements' crystals and molecules, whose runs had their own cutoff and k-meshes, with no correction.", "check_against_measurements": {"summary": "Against measurements on amorphous metals, this method's mean error, and its root-mean-square error in a change, were: density 3% high and 9% (31 cases); Young's modulus 9% low and 17% (58 cases, and 2 with no value). Over amorphous materials of all sorts, they were 1% high and 2% for 50 bond lengths, and 1% high and 13% for 53 coordination numbers. No formation energy or thermal conductivity was compared. Magnetisations were compared almost only for alloys rich in Fe, Co and Ni. The spins start parallel, so a dilute alloy can keep a moment here and really be no ferromagnet, as Co₄₅Y₅₅ did, with 0.12 T. Moduli for which DFT relaxed the atoms under strain, as here, weren't compared with measurements. In those that were, a learned potential proposed how the atoms shift, which relaxes them less fully, and so gives stiffer values. So this record's method is probably further below measured moduli, on average, than that comparison shows.", "properties": {"density": {"bar": "missed, with an error in a change of 9%, against a bar of 5.5% and 80% for predicting no change", "least_change_taken_as_resolved": "10%"}, "Young's modulus": {"bar": "unchecked", "least_change_taken_as_resolved": "22%"}}}, "atoms_in_the_cell": {"N": 36, "Ti": 64}, "density_g_per_cm3": 4.804, "youngs_modulus_gpa": 201.5, "mean_coordination": 10.32, "mean_bond_length_angstrom": 2.587, "formation_energy_ev_per_atom": -1.235, "bulk_modulus_gpa": 162.192, "shear_modulus_gpa": 77.923, "failures": [], "structure_from_the_learned_potential": {"cubic_cell_side_angstrom": 10.72, "positions_angstrom": {"N": [[7.764, 9.015, 4.907], [4.507, 10.719, 1.054], [4.786, 10.68, 6.393], [9.56, 5.668, 3.829], [2.192, 10.107, 2.89], [0.889, 7.361, 9.415], [3.863, 0.932, 9.087], [9.015, 1.847, 0.912], [1.49, 5.437, 0.861], [7.118, 5.34, 6.71], [5.411, 7.407, 5.814], [4.083, 1.543, 3.658], [0.481, 2.043, 4.176], [5.321, 3.831, 4.828], [3.03, 7.263, 2.646], [1.14, 1.294, 0.827], [3.244, 5.486, 7.185], [0.056, 3.351, 10.032], [10.09, 5.249, 7.779], [10.659, 9.279, 7.424], [2.819, 9.084, 7.996], [4.555, 3.818, 9.604], [6.5, 6.25, 9.593], [8.878, 0.377, 6.74], [8.081, 8.705, 10.61], [6.428, 1.965, 6.906], [6.254, 5.173, 1.959], [5.397, 9.145, 9.295], [9.371, 5.888, 10.71], [1.661, 4.512, 4.657], [3.139, 3.4, 1.822], [1.673, 2.038, 7.805], [7.432, 1.306, 4.297], [0.256, 8.082, 1.481], [7.231, 0.279, 1.621], [7.634, 3.48, 9.423]], "Ti": [[8.173, 10.359, 3.46], [9.432, 1.653, 5.153], [8.897, 10.194, 0.957], [3.563, 4.557, 5.418], [4.809, 7.254, 10.136], [3.622, 10.356, 4.566], [1.615, 8.799, 6.308], [0.953, 0.116, 4.398], [8.089, 5.365, 8.586], [4.621, 2.006, 5.633], [6.214, 4.477, 0.071], [1.079, 9.34, 9.042], [10.44, 6.081, 1.864], [8.588, 7.418, 3.766], [2.407, 2.726, 3.642], [5.678, 0.405, 8.35], [0.997, 9.986, 1.122], [6.98, 0.116, 5.91], [7.071, 3.061, 5.267], [1.435, 2.648, 5.931], [6.114, 5.689, 4.884], [0.433, 5.395, 9.763], [2.938, 1.035, 1.853], [3.388, 4.727, 0.194], [7.822, 2.172, 2.483], [8.887, 9.954, 8.618], [6.22, 9.671, 0.434], [0.462, 6.532, 4.748], [10.694, 3.305, 8.059], [3.624, 7.3, 4.731], [10.632, 3.971, 3.77], [7.428, 7.568, 6.347], [1.183, 5.287, 6.705], [2.077, 7.332, 0.568], [2.375, 5.357, 2.777], [4.712, 8.773, 7.204], [5.589, 0.579, 2.717], [5.949, 3.237, 8.345], [1.254, 3.385, 0.973], [7.353, 1.627, 10.449], [1.311, 8.257, 3.213], [4.613, 1.923, 10.628], [2.646, 7.021, 8.395], [10.226, 7.311, 7.707], [2.98, 0.374, 7.339], [4.962, 3.561, 2.822], [4.942, 6.588, 2.13], [7.918, 4.84, 2.892], [3.021, 3.685, 8.146], [2.005, 1.413, 9.681], [8.969, 5.133, 5.86], [9.588, 9.448, 5.727], [7.567, 6.741, 0.743], [9.926, 7.816, 10.493], [10.486, 1.594, 2.302], [8.281, 1.929, 7.852], [9.036, 3.868, 0.267], [10.212, 1.338, 10.211], [5.253, 5.986, 7.555], [7.073, 8.086, 8.956], [3.774, 9.089, 2.12], [0.15, 0.624, 7.378], [5.933, 8.58, 4.119], [3.643, 9.833, 10.006]]}}, "structure_relaxed_by_dft": {"cubic_cell_side_angstrom": 10.724, "positions_angstrom": {"N": [[7.731, 8.974, 4.94], [4.531, 0.044, 1.063], [4.739, 10.694, 6.418], [9.562, 5.661, 3.852], [2.175, 10.064, 2.89], [0.883, 7.348, 9.407], [3.874, 1.0, 9.058], [9.038, 1.854, 0.897], [1.499, 5.431, 0.874], [7.058, 5.239, 6.842], [5.405, 7.373, 5.845], [4.02, 1.481, 3.683], [0.464, 2.041, 4.202], [5.277, 3.789, 4.784], [3.03, 7.261, 2.588], [1.142, 1.278, 0.815], [3.216, 5.488, 7.199], [0.115, 3.316, 9.996], [10.089, 5.251, 7.769], [10.646, 9.271, 7.42], [2.815, 9.095, 8.004], [4.633, 3.927, 9.458], [6.527, 6.312, 9.638], [8.847, 0.319, 6.755], [8.118, 8.764, 10.594], [6.423, 1.948, 6.861], [6.34, 5.212, 1.85], [5.392, 9.196, 9.299], [9.377, 5.893, 0.025], [1.672, 4.493, 4.685], [3.199, 3.397, 1.829], [1.66, 2.041, 7.816], [7.442, 1.249, 4.254], [0.269, 8.071, 1.44], [7.23, 0.302, 1.614], [7.681, 3.519, 9.414]], "Ti": [[8.146, 10.292, 3.439], [9.443, 1.645, 5.217], [8.919, 10.231, 0.965], [3.545, 4.545, 5.445], [4.808, 7.294, 10.118], [3.578, 10.29, 4.585], [1.598, 8.841, 6.3], [0.802, 0.055, 4.246], [8.148, 5.439, 8.676], [4.598, 1.974, 5.615], [6.187, 4.518, 10.704], [1.097, 9.343, 9.035], [10.442, 6.107, 1.89], [8.561, 7.38, 3.83], [2.406, 2.709, 3.618], [5.667, 0.449, 8.342], [1.034, 9.966, 1.084], [6.964, 0.076, 5.875], [7.057, 3.021, 5.154], [1.484, 2.605, 5.947], [6.099, 5.613, 4.99], [0.429, 5.379, 9.772], [2.917, 0.993, 1.868], [3.415, 4.738, 0.146], [7.789, 2.126, 2.457], [8.898, 9.934, 8.655], [6.224, 9.703, 0.471], [0.448, 6.559, 4.755], [10.668, 3.297, 8.032], [3.641, 7.309, 4.707], [10.623, 3.979, 3.887], [7.392, 7.529, 6.402], [1.176, 5.26, 6.67], [2.121, 7.327, 0.55], [2.366, 5.39, 2.791], [4.693, 8.768, 7.19], [5.568, 0.606, 2.771], [6.052, 3.362, 8.196], [1.331, 3.392, 0.955], [7.329, 1.675, 10.465], [1.33, 8.22, 3.173], [4.569, 2.011, 10.615], [2.627, 7.047, 8.372], [10.197, 7.333, 7.707], [2.97, 0.378, 7.395], [5.037, 3.695, 2.688], [4.94, 6.588, 2.1], [7.899, 4.855, 2.95], [3.056, 3.673, 8.154], [1.992, 1.461, 9.7], [8.919, 5.083, 5.899], [9.533, 9.406, 5.755], [7.572, 6.782, 0.769], [9.925, 7.815, 10.475], [10.513, 1.692, 2.278], [8.257, 1.87, 7.821], [9.084, 3.831, 0.241], [10.223, 1.297, 10.196], [5.194, 5.969, 7.636], [7.082, 8.137, 8.966], [3.813, 9.081, 2.12], [0.137, 0.619, 7.404], [5.932, 8.498, 4.114], [3.644, 9.895, 10.054]]}}, "run_times": ["tight r²SCAN relaxation in our DFT code, 3 runs (100 atoms): 22 to 40 s each on 16 vCPUs (AMD EPYC).", "r²SCAN relaxations in our DFT code at a strain of each sign, 8 runs (100 atoms): 41 to 96 s each on 16 vCPUs (AMD EPYC, Intel Xeon)."]}